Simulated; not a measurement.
{"film": "MoSi2", "face": "tetragonal MoSi₂(110)", "precursor": "MoCl4", "co_reactants": ["SiHCl3", "H2"], "about": "A calculated cycle of thermal atomic layer deposition (ALD), in growth on one face of the film itself, so it says nothing of nucleation on another material. Its values are calculated, and use a measurement only where they say so. The precursor and the process may never have been tried, and volatility wasn't calculated. * marks an adsorbed species, (g) a gas and (s) a solid. Formulas show which atoms are joined, and no multiple bonds.", "caveat": "In rev-vdW-DF2's tests of this slab with Cl, CO and an adatom, a finer k-mesh than the energies' moved an energy of adsorption by up to 0.005 eV (0.2%), a wider cell (where the site was the same) by 0.007 eV (0.3%), and more held layers by 0.04 eV (2.1%), where the percentages are of those energies' mean size. The film is taken to be this form of the crystal, though it may grow in another, or be amorphous.", "series": ["Thermal ALD on tetragonal MoSi₂(110) with SiHCl3 and then H2, in which the metal's precursor changes", "Thermal ALD on tetragonal MoSi₂(110) from MoCl4, in which the co-reactant changes", "Thermal ALD from MoCl4 and SiHCl3 and then H2, in which the film or its face changes"], "conditions": "MoCl4 at 10 Pa for 2 s, then SiHCl3 at 100 Pa for 10 s, then H2 at 100 Pa for 10 s, each followed by 5 s in vacuum. Single MoCl4 units are in equilibrium with larger molecules, which are taken to land as such units with no barrier.", "method": {"slab": "The slab was cut from the crystal at rev-vdW-DF2's lattice (a = 3.215, c = 7.867 Å), and is 6.8 Å thick, with its lowest 50% of atoms held and Mo and Si outermost. In rev-vdW-DF2 its surface energy is 8% above that of the lowest face that was tried, (112), at chemical potentials midway between those of the film's equilibria with its two neighbouring solids.", "dft": "Plane-wave PAW DFT in our DFT code. Each adsorbed fragment and each step was calculated alone on a slab about 11 to 14 Å wide. Learned potentials proposed poses and paths, and rev-vdW-DF2 gave the structures and the adsorbates' harmonic vibrations. r²SCAN+rVV10, optB88-vdW and RPBE are single points on those. optB88-vdW is close kin to rev-vdW-DF2, so their agreement shows little. RPBE has no dispersion, and can leave a molecule unbound on those structures, which acts as a false barrier to its landing, so its kinetics means little for bulky precursors.", "network": "The steps were listed by rule: the loss of each ligand, the scissions of small fragments, chosen transfers of H and of ligands, and the ways to volatile products. A step outside that list may be faster. A metal complex or silane that any of our cycles doses is taken only in the pose in which it lands, even where a step makes it on the face. Some have a form that is lower by 0.2 to about 2 eV, so such a step can be far too slow.", "rates": "Harmonic transition-state theory, on the adsorbates' own modes less a saddle's lowest, with those under 50 cm⁻¹ raised to that, and ideal gases with their full entropy. There's no tunnelling, and equivalent paths count once. Diffusion and a molecule's landing in its adsorbed state are assumed to have no barrier. An atom joins or leaves a solid, with no barrier, as a bare adatom. On a flat face a lone one usually lies well above the solid, so the last ligand may leave more easily at a real step or island. A metal atom can also do so with one of the face's O, as at a kink, and in a further run with one halogen. Either can give etching, which may or may not be real. Where DFT's layers of a compound film's own elements, or of Al or Zn, gather into islands, atoms also pass straight between those and the solids, which can speed etching as well as growth, though a step's values are a lone adatom's. Other atoms first have to leave theirs.", "simulation": "Our own mean-field rate equations, with 15 sites a nm² and nothing fitted to measurements, ran from the clean face for up to 100 cycles. Residues can go on building up for thousands, so even a growth that isn't marked as still changing may later fall, or stop. By-products never return, one with a metal, Si or B but no C or H leaves no faster than its vapour pressure in that functional allows (where it isn't also a reactant, and the calculated solids and 100 Pa of O2 can make it up; RPBE's is often many powers of ten above the others', and can give false etching), and the face keeps its structure. In a cycle, residues stay on top and block the face, and a solid that their chemical potentials favour is only noted. The precursor was also run by itself, on the steps that all its cycles on this face share, and once more with its metal's carbides, nitrides, oxides and phosphides free to grow and one atomic layer of the film within reach. Any carbon of its own can also become graphite, with no barrier, in a third such run, and in no other. In those three its own O, and its N except on a nitride, are crowded as its other fragments are. No other solid has a surface of its own, so the model can miss the growth of an oxide that ends a real window. The cycles ended sooner only where they repeated exactly, or were very slow to integrate. Any others are marked as still changing if their deposit varied by over 5% plus 0.005 atoms a nm² in the last 30, unless they swing. A swing's mean can depend on the time steps. The metal and each calculated compound of the film's two elements can grow, with no barrier to nucleation or to mixing, though a bare metal atom reaches a compound only through its pure solid, and one atomic layer of the earlier film can react in each cycle, or in the whole of a reactant's run by itself. Many windows rest on that depth. Si or B that nothing takes up stays adsorbed, so its dose limits itself by assumption. Bare foreign adatoms that are under 1e-20 a site name no solid, unless the face also holds islands of them, or bare carbon chains.", "crowding": "A fragment's binding weakens as in DFT's layers of it, or of one with the same two or more atoms other than H, and steeply beyond the densest, which a small cell can make too sharp for a large ligand. Any other, and NH3, is raised by the layer's spreading pressure times its van der Waals footprint, and if it's volatile by at most its binding. Any attraction in DFT's layers is left out, unless single atoms gather into islands. A gas with a calculated vapour pressure counts as volatile above 1e-4 Pa, a sharp switch that can itself start or stop the growth. Only this cycle's own layers lend their curves, so another cycle on this face may crowd the same fragment differently. A molecule that may lie on top of the layer takes almost no room, so one that evaporates slowly can pile up past a layer. A metal complex's saddle is raised as its reactants are, and any other by the mean of its two sides. There are no hydrogen bonds between unlike species, so NH3 and H2O are hindered too much. In 5678 of our rev-vdW-DF2 calculations of a fragment or a saddle in a layer of another, made after this rule was chosen, the mean rise was 0.52 eV, and 0.80 eV by this rule, whose mean error was 0.50 eV (77% of the rises' mean size). 40% of those layers were of O, CO, Cl or F, and 75% on pure metals. A full layer can jam, since a step's products need their whole size in it, which can give a false lack of growth. Growth can be very sensitive to those sizes: making one residue 7% smaller cut one cycle's a hundredfold, and giving fragments that differ only in H their own sizes, in place of one, moved some onsets by over 200 K, in several functionals alike. The model also assumes that H crowds only H, that bare metal atoms crowd only each other, that a co-reactant's own O, N, halogen, Si, B, Al or Zn species crowd only each other (but for O beside a halide or oxide precursor), and that all the rest crowd each other. In DFT's layers those groups do crowd each other. The assumption stands in for a real layer's defects and for reactions on top of it, so the groups' amounts can add up to more than a real face holds. One further run has a single group."}, "checks_against_measurements": ["This model missed our pass mark against published processes (70% of each outcome right, and temperatures within 50 K, better than guessing their median and 75% in order). So did an earlier version, whose cases guided its changes. It ran at its own doses, on flat faces, and is fitted to no case, but wasn't built blind to any. Growth counted, self-limited or not, at any temperature that the paper tried, unless one foreign solid stayed favoured. The figures are rev-vdW-DF2's. Its new cases are too few for a pass. Of 6 processes that grew the metal, it grew it in 3, but all of those are just old cases with one more dose. In 6 that grew an oxide or a nitride, it grew no metal, but nothing else either. For 7 precursors, its temperatures of decomposition were a mean 219 K from the published ones (42% of the absolute temperature; +162 K with its sign), or 120 K (23%; +40 K) if their carbon can become graphite, against 85 K for guessing their median. Many of the published ones are only upper bounds, and one is disputed. On the old cases, which are no test of the changes, it grew the metal in 19 of the 24 that did (RPBE in 4, and rev-vdW-DF2 in 2 if every adsorbate crowds every other), and wrongly in 3 of the 11 that didn't. It was off by 78 K (16%; +58 K) in 18 lowest reported temperatures of growth, against 47 K for guessing, and by 267 K (50%; +255 K) in 8 of decomposition, or 126 K (24%; +37 K) with graphite, against 86 K. Temperatures outside 50 to 650 °C count as those ends, and without graphite 9 of the 15 precursors didn't decompose below 650 °C. Most of the processes that grew the metal burn the ligands of Ru, Rh or Ir, and none confirms the model's growth from a chloride, or of a silicide or an aluminide.", "The model also missed our pass mark on published processes for Co, Cu, Ni, Pt, W and four nitrides, with no silicide or aluminide among them. They were listed beforehand, but the model was then changed after runs on closely related cycles, and a few weren't calculated. In rev-vdW-DF2 it grew the metal in 13 of 15 that did (7 if every adsorbate crowds every other, and 4 in RPBE), though two of those were only a Cu precursor's own decomposition. The count stayed at 13 until more of nitrogen's steps were added, which made it 14, but that came after these results had been seen, so the gain is no test. It grew the metal in just 2 of 12 more that had been set aside as poorer tests. It grew a conducting nitride in 2 of 10 that did, and only from 450 °C. Of 28 that gave an oxide, another nitride or nothing, it wrongly grew the conductor in 11 (4 with that crowding), and nothing in 14. With O₂ or O₃ as the only co-reactant, all 12 processes of Co, Cu, Ni and W really gave oxides, but it gave the metal in 7. It was off by a mean 122 K (23% of the absolute temperature; +89 K with its sign) in 11 lowest reported temperatures of growth, most of all on the nitrides, against 79 K for guessing their median. In 11 temperatures of decomposition, many only bounds and none on Cu or Ni, it was off by 264 K (51%; +264 K), or 135 K (26%; +84 K) with graphite, against 66 K. Those figures count as 650 °C the 2 that didn't grow below that, and the 7 that didn't decompose (1 with graphite).", "Against the tabulated enthalpies of 26 whole reactions of 12 precursors (halides, carbonyls and RuO₄), for each molecule of precursor, the mean absolute error was 1.57 eV (47% of the mean size) in rev-vdW-DF2, 1.59 (47%) in r²SCAN+rVV10, 1.94 (57%) in optB88-vdW and 1.76 (52%) in RPBE. Every one was too far uphill in every method, so the methods' spread doesn't show this error. VASP repeated three of them in all but RPBE, and was a further 0.05 to 0.36 eV uphill (2% to 13% of the error). In rev-vdW-DF2, 93 differences between them of over 0.3 eV (5.1 on average) were 15% off, and 95% had the right sign. So rev-vdW-DF2 missed our pass mark (0.5 eV and 15%). For 3 that burn two precursors' ligands, the mean absolute error was 5.53 eV (8.9% of the mean size) in rev-vdW-DF2, 4.46 (7.1%) in r²SCAN+rVV10, 5.67 (9.1%) in optB88-vdW and 4.88 (7.8%) in RPBE. So rev-vdW-DF2 missed our pass mark (the same).", "Against 15 barriers of small molecules on Ru, Rh, Ir and NiAl, derived from measurements (three are those of functionals that match molecular beams, one of them RPBE), the mean absolute error was 0.41 eV (46% of the mean size) in rev-vdW-DF2, 0.50 (55%) in r²SCAN+rVV10, 0.35 (39%) in optB88-vdW and 0.16 (18%) in RPBE. On average rev-vdW-DF2 put the 7 from the gas 0.56 eV (77%) too low, the 5 splittings on the surface 0.29 eV (31%) too low and the 3 recombinations 0.28 eV (22%) too high. In rev-vdW-DF2, 29 differences between them of over 0.2 eV (0.87 on average) were 58% off, and 86% had the right sign. So rev-vdW-DF2 missed our pass mark (0.2 eV and 25%, with differences under 50% off and 85% right in sign). RPBE met it. Trends between faces are barely tested. No measured case had a halogen, a precursor or a large ligand, or was on Mo or a silicide.", "Against 9 binding energies of H, O and small molecules on Ru, Rh and Ir, derived from measurements, the mean absolute error was 0.33 eV (29% of the mean size) in rev-vdW-DF2, 0.49 (43%) in r²SCAN+rVV10, 0.33 (29%) in optB88-vdW and 0.29 (25%) in RPBE. In rev-vdW-DF2, all of them were too strong. RPBE's error is mostly that of NH₃ and two alkanes, which it binds too weakly or not at all. In rev-vdW-DF2, 7 differences between them of over 0.2 eV (0.61 on average) were 25% off, and 100% had the right sign. So rev-vdW-DF2 missed our pass mark (0.2 eV and 25%, with differences under 50% off and 85% right in sign). Trends between faces are barely tested. No measured case had a halogen, a precursor or a large ligand, or was on Mo or a compound."], "this_network": {"fragments": 25, "steps": {"with a saddle": 28, "with no saddle on their lowest proposed path": 2, "with an estimated top": 3, "dropped, since a fragment of theirs falls apart by itself": 1}, "layers": 7}, "how_steps_are_given": "Each functional's list is the reaction energy and the barrier (electronic, in eV), and log10 of the rate constant per second at 200, 300 and 400 °C. All are for the bare face, and count from reactants that lie apart, so crowding changes them. A rate is the constant times each reactant's coverage, and a landing's is for one site at its dose's pressure. The bonds and the prefactor are rev-vdW-DF2's, and the prefactor goes with the electronic barrier at 300 °C. The lists of fastest steps rank only scissions, chosen transfers and desorption, and not additions or most other reverse steps, which may be faster.", "cycle": {"simulation": "rev-vdW-DF2's at 275 °C", "outcome": "self-limited growth; a dose converts or removes nearly all of the main solid within reach, so the amounts may depend on that assumed depth", "its last cycle's balance for each Mo atom, to two figures, without traces but with side reactions, which an endless supply of gas can make huge": "MoCl4(g) + 420 SiHCl3(g) → MoSi2(s) + 220 SiCl4(g) + 0.47 SiH2Cl2(g) + 200 SiCl2(g) + 210 H2(g) + 0.089 HCl(g)", "route": "One closed route along that cycle's net flows, for one unit of MoSi2. Others run beside it, so its net reaction needn't be the balance. On balance this route takes up no H2.", "net": {"reaction": "MoCl4(g) + 12 SiHCl3(g) → MoSi2(s) + 10 SiCl4(g) + 6 H2(g)", "electronic energy, and free energy at 200, 300 and 400 °C with each gas at 1 bar, in eV": {"rev-vdW-DF2": [-3.88, -4.47, -4.54, -4.62], "r²SCAN+rVV10": [-3.8, -4.39, -4.46, -4.54], "optB88-vdW": [-3.2, -3.78, -3.86, -3.94], "RPBE": [-2.52, -3.1, -3.18, -3.26]}, "agreement": "The functionals agree on the sign at 300 °C, where they differ by up to 1.36 eV, or 34% of its mean size.", "by_other_methods": {"about": "Enthalpy at 298 K, partly from measurement. The gases and the solid's free atoms are in each method, in Gaussians, with rev-vdW-DF2's vibrations. The atoms condense by their elements' measured enthalpies of sublimation (CRC Handbook, 2000), and a compound forms from its elements in rev-vdW-DF2. It has no spin–orbit coupling, whose lowering of a heavy atom would put deposition further downhill. No rate or simulation uses it. Against the tabulated enthalpies of 12 reductions of gaseous halides and oxides by H₂, the mean absolute error was 0.46 eV (20% of the mean size) in ωB97M-V, 0.55 (23%) in ωB97M(2) and 0.35 (15%) in CCSD(T). So ωB97M-V missed our pass mark (0.5 eV and 15%). On the 26 reactions by which the slabs' methods were checked, the mean absolute error was 0.72 eV (21% of the mean size) in ωB97M-V, 0.85 (25%) in ωB97M(2) and 0.32 (9.4%) in CCSD(T). On the 3 that burn ligands, the mean absolute error was 1.68 eV (2.7% of the mean size) in ωB97M-V, 1.68 (2.7%) in ωB97M(2) and 0.32 (2.1%) in CCSD(T) (on the 1 that gave a value). No scored case had Rh or Ir.", "enthalpy_at_25_°C_eV": {"CCSD(T)": -5.29, "ωB97M-V": -5.07, "ωB97M(2)": -4.85}}}, "doses": [{"dose": "MoCl4", "sum": "4/5 MoSi2(s) + MoCl4(g) → 3/5 Mo3Si(s) + SiCl4(g)", "steps": [{"step": "MoCl4(g) → MoCl4*", "rev-vdW-DF2": [-5.08, 0.0, 3.7, 3.7, 3.6], "r²SCAN+rVV10": [-5.08, 0.0, 3.7, 3.7, 3.6], "optB88-vdW": [-4.99, 0.0, 3.7, 3.7, 3.6], "RPBE": [-3.08, 0.0, 3.7, 3.7, 3.6]}, {"step": "SiCl4* → SiCl4(g)", "rev-vdW-DF2": [1.82, 1.82, -3.1, 0.2, 2.4], "r²SCAN+rVV10": [1.62, 1.62, -0.9, 1.9, 3.9], "optB88-vdW": [1.85, 1.85, -3.3, -0.1, 2.2], "RPBE": [0.37, 0.37, 12.5, 13.0, 13.1], "log10_prefactor": 16.2}, {"step": "MoCl4* + SiCl3* → MoCl3* + SiCl4*", "rev-vdW-DF2": [0.85, 1.07, 2.0, 4.0, 5.4], "r²SCAN+rVV10": [0.8, 1.04, 2.3, 4.3, 5.6], "optB88-vdW": [0.78, 0.96, 3.2, 5.0, 6.3], "RPBE": [0.7, 1.05, 2.3, 4.2, 5.6], "bonds_at_the_saddle": "Mo–Cl 3.65 Å, Cl–Si 3.02 Å", "log10_prefactor": 13.5}, {"step": "MoCl3* → MoCl2* + Cl*", "note": "Its lowest proposed path only rose, with no saddle, so the barrier is a lower bound for that path.", "rev-vdW-DF2": [-0.01, 0.07, 11.7, 11.8, 11.9], "r²SCAN+rVV10": [0.03, 0.05, 11.8, 11.9, 12.0], "optB88-vdW": [-0.03, 0.06, 11.8, 11.9, 11.9], "RPBE": [-0.09, 0.07, 11.7, 11.8, 11.9], "log10_prefactor": 12.4}, {"step": "MoCl2* → MoCl* + Cl*", "rev-vdW-DF2": [0.58, 0.82, 4.2, 5.7, 6.8], "r²SCAN+rVV10": [0.88, 1.15, 0.7, 2.8, 4.3], "optB88-vdW": [0.52, 0.79, 4.5, 5.9, 7.0], "RPBE": [0.34, 0.67, 5.8, 7.0, 7.9], "bonds_at_the_saddle": "Mo–Cl 3.29 Å", "log10_prefactor": 12.9}, {"step": "MoCl* → Mo* + Cl*", "rev-vdW-DF2": [0.68, 0.84, 3.5, 5.0, 6.1], "r²SCAN+rVV10": [0.81, 0.96, 2.2, 4.0, 5.2], "optB88-vdW": [0.68, 0.85, 3.4, 4.9, 6.0], "RPBE": [0.89, 1.07, 1.0, 3.0, 4.4], "bonds_at_the_saddle": "Mo–Cl 3.49 Å", "log10_prefactor": 12.4}, {"step": "Mo* → Mo(s)", "reaction_energy_eV": {"rev-vdW-DF2": -1.89, "r²SCAN+rVV10": -2.04, "optB88-vdW": -1.8, "RPBE": -1.8}}, {"step": "SiCl2* + Cl* → SiCl3*", "rev-vdW-DF2": [0.19, 0.24, 10.2, 10.6, 10.9], "r²SCAN+rVV10": [0.36, 0.37, 8.8, 9.5, 10.0], "optB88-vdW": [0.2, 0.2, 10.5, 10.9, 11.2], "RPBE": [0.32, 0.32, 9.3, 10.0, 10.4], "bonds_at_the_saddle": "Si–Cl 2.83 Å", "log10_prefactor": 12.7}, {"step": "SiCl* + Cl* → SiCl2*", "rev-vdW-DF2": [0.3, 0.42, 7.6, 8.4, 9.0], "r²SCAN+rVV10": [0.27, 0.44, 7.5, 8.3, 8.9], "optB88-vdW": [0.32, 0.44, 7.5, 8.3, 8.8], "RPBE": [0.35, 0.5, 6.8, 7.7, 8.4], "bonds_at_the_saddle": "Cl–Si 2.73 Å", "log10_prefactor": 12.2}, {"step": "3/5 MoSi2(s) → 1/5 Mo3Si(s) + Si*", "times": "3", "reaction_energy_eV": {"rev-vdW-DF2": 0.26, "r²SCAN+rVV10": 0.3, "optB88-vdW": 0.15, "RPBE": 0.34}}, {"step": "1/2 Mo(s) + Si* → 1/2 MoSi2(s)", "times": "2", "reaction_energy_eV": {"rev-vdW-DF2": -0.36, "r²SCAN+rVV10": -0.43, "optB88-vdW": -0.25, "RPBE": -0.44}}, {"step": "Cl* + Si* → SiCl*", "rev-vdW-DF2": [0.42, 7.7, 8.5, 9.1], "r²SCAN+rVV10": [0.35, 0.54, 6.9, 7.9, 8.6], "optB88-vdW": [0.45, 0.48, 7.5, 8.4, 9.0], "RPBE": [0.19, 0.48, 7.5, 8.4, 9.0], "bonds_at_the_saddle": "Si–Cl 2.66 Å", "log10_prefactor": 12.6}]}, {"dose": "SiHCl3", "sum": "3/5 Mo3Si(s) + 12 SiHCl3(g) → 9/5 MoSi2(s) + 9 SiCl4(g) + 6 H2(g)", "steps": [{"step": "SiHCl3(g) → SiHCl3*", "times": "12", "rev-vdW-DF2": [-1.82, 0.0, 4.8, 4.8, 4.8], "r²SCAN+rVV10": [-1.82, 0.0, 4.8, 4.8, 4.8], "optB88-vdW": [-1.77, 0.0, 4.8, 4.8, 4.8], "RPBE": [-0.67, 0.0, 4.8, 4.8, 4.8]}, {"step": "SiHCl3* → SiCl3* + H*", "times": "12", "rev-vdW-DF2": [0.02, 0.16, 10.7, 11.0, 11.1], "r²SCAN+rVV10": [0.17, 0.23, 10.0, 10.4, 10.6], "optB88-vdW": [0.01, 0.16, 10.7, 10.9, 11.1], "RPBE": [0.16, 0.21, 10.2, 10.5, 10.8], "bonds_at_the_saddle": "Si–H 2.70 Å", "log10_prefactor": 12.3}, {"step": "SiCl3* → SiCl2* + Cl*", "times": "3", "rev-vdW-DF2": [-0.19, 0.05, 12.5, 12.6, 12.7], "r²SCAN+rVV10": [-0.36, 0.0, 13.0, 13.0, 13.0], "optB88-vdW": [-0.2, 0.01, 12.9, 12.9, 13.0], "RPBE": [-0.32, 0.0, 13.0, 13.1, 13.1], "bonds_at_the_saddle": "Si–Cl 2.83 Å", "log10_prefactor": 13.0}, {"step": "SiCl2* → SiCl* + Cl*", "times": "3", "rev-vdW-DF2": [-0.3, 0.13, 11.4, 11.7, 11.8], "r²SCAN+rVV10": [-0.27, 0.17, 11.0, 11.3, 11.5], "optB88-vdW": [-0.32, 0.12, 11.5, 11.7, 11.9], "RPBE": [-0.35, 0.15, 11.2, 11.5, 11.7], "bonds_at_the_saddle": "Cl–Si 2.73 Å", "log10_prefactor": 12.8}, {"step": "SiCl* → Cl* + Si*", "times": "3", "rev-vdW-DF2": [-0.42, 0.04, 11.9, 12.0, 12.0], "r²SCAN+rVV10": [-0.35, 0.18, 10.4, 10.7, 11.0], "optB88-vdW": [-0.45, 0.02, 12.1, 12.1, 12.2], "RPBE": [-0.19, 0.29, 9.3, 9.8, 10.2], "bonds_at_the_saddle": "Si–Cl 2.66 Å", "log10_prefactor": 12.3}, {"step": "SiCl3* + Cl* → SiCl4*", "times": "9", "rev-vdW-DF2": [0.75, 4.3, 5.7, 6.7], "r²SCAN+rVV10": [0.47, 0.72, 4.6, 5.9, 6.9], "optB88-vdW": [0.45, 0.73, 4.5, 5.9, 6.9], "RPBE": [0.51, 0.75, 4.3, 5.7, 6.7], "bonds_at_the_saddle": "Si–Cl 4.05 Å", "log10_prefactor": 12.3}, {"step": "SiCl4* → SiCl4(g)", "times": "9", "values": "as above"}, {"step": "1/5 Mo3Si(s) + Si* → 3/5 MoSi2(s)", "times": "3", "reaction_energy_eV": {"rev-vdW-DF2": -0.26, "r²SCAN+rVV10": -0.3, "optB88-vdW": -0.15, "RPBE": -0.34}}, {"step": "2 H* → H2*", "times": "6", "rev-vdW-DF2": [-0.14, 0.15, 11.0, 11.3, 11.5], "r²SCAN+rVV10": [-0.21, 0.1, 11.5, 11.7, 11.8], "optB88-vdW": [-0.1, 0.22, 10.3, 10.7, 11.0], "RPBE": [-0.2, 0.11, 11.4, 11.6, 11.8], "bonds_at_the_saddle": "H–H 1.38 Å", "log10_prefactor": 12.6}, {"step": "H2* → H2(g)", "times": "6", "rev-vdW-DF2": [0.61, 0.61, 8.6, 9.6, 10.3], "r²SCAN+rVV10": [0.69, 0.69, 7.7, 8.9, 9.7], "optB88-vdW": [0.55, 0.55, 9.3, 10.1, 10.7], "RPBE": [0.38, 0.38, 11.1, 11.6, 12.0], "log10_prefactor": 15.0}]}]}, "competing_reactions": {"fastest_steps_of_each_reactant_and_ligand": {"MoCl4*": [{"step": "MoCl4* → MoCl3* + Cl*", "rev-vdW-DF2": [0.39, 0.67, 6.2, 7.4, 8.3], "r²SCAN+rVV10": [0.32, 0.59, 7.0, 8.1, 8.9], "optB88-vdW": [0.33, 0.63, 6.6, 7.8, 8.6], "RPBE": [0.2, 0.57, 7.2, 8.3, 9.0], "bonds_at_the_saddle": "Mo–Cl 3.41 Å", "log10_prefactor": 13.3}, {"step": "MoCl4* + SiCl3* → MoCl3* + SiCl4*", "values": "as above"}, {"step": "MoCl4* + Si* → MoCl3* + SiCl*", "rev-vdW-DF2": [0.81, 1.18, 0.9, 3.1, 4.7], "r²SCAN+rVV10": [0.67, 1.27, 0.0, 2.4, 4.0], "optB88-vdW": [0.79, 1.15, 1.3, 3.4, 4.9], "RPBE": [0.39, 1.12, 1.6, 3.6, 5.1], "bonds_at_the_saddle": "Mo–Cl 3.58 Å, Cl–Si 2.50 Å", "log10_prefactor": 13.5}, {"step": "MoCl4* → MoCl4(g)", "rev-vdW-DF2": [5.08, 5.08, -34.6, -25.4, -18.9], "r²SCAN+rVV10": [5.08, 5.08, -34.7, -25.4, -19.0], "optB88-vdW": [4.99, 4.99, -33.7, -24.6, -18.3], "RPBE": [3.08, 3.08, -13.3, -7.8, -4.0], "log10_prefactor": 19.3}], "SiHCl3*": [{"step": "SiHCl3* → SiHCl2* + Cl*", "rev-vdW-DF2": [-0.27, 0.19, 10.8, 11.1, 11.4], "r²SCAN+rVV10": [-0.12, 0.21, 10.5, 10.9, 11.2], "optB88-vdW": [-0.31, 0.18, 10.9, 11.3, 11.5], "RPBE": [-0.05, 0.2, 10.7, 11.1, 11.3], "bonds_at_the_saddle": "Cl–Si 3.35 Å", "log10_prefactor": 12.8}, {"step": "SiHCl3* → SiCl3* + H*", "values": "as above"}, {"step": "SiHCl3* → SiHCl3(g)", "rev-vdW-DF2": [1.82, 1.82, -2.5, 0.8, 3.0], "r²SCAN+rVV10": [1.82, 1.82, -2.5, 0.8, 3.1], "optB88-vdW": [1.77, 1.77, -1.9, 1.2, 3.4], "RPBE": [0.67, 0.67, 9.8, 10.9, 11.7], "log10_prefactor": 16.8}], "H2*": [{"step": "H2* → 2 H*", "rev-vdW-DF2": [0.14, 0.29, 10.7, 11.1, 11.4], "r²SCAN+rVV10": [0.21, 0.31, 10.4, 10.9, 11.2], "optB88-vdW": [0.1, 0.32, 10.4, 10.8, 11.2], "RPBE": [0.2, 0.31, 10.5, 10.9, 11.2], "bonds_at_the_saddle": "H–H 1.38 Å", "log10_prefactor": 13.6}, {"step": "H2* → H2(g)", "values": "as above"}, {"step": "H2* + Cl* → HCl* + H*", "rev-vdW-DF2": [1.31, 1.33, -1.4, 1.0, 2.6], "r²SCAN+rVV10": [1.38, 1.41, -2.3, 0.2, 2.0], "optB88-vdW": [1.33, 1.35, -1.6, 0.8, 2.5], "RPBE": [1.3, 1.33, -1.4, 1.0, 2.6], "bonds_at_the_saddle": "H–H 1.67 Å, H–Cl 1.36 Å", "log10_prefactor": 12.7}]}, "the_precursor_alone": {"about": "One dose and purge of the precursor on the clean face at 400 °C, in rev-vdW-DF2's simulation.", "gases_given_off_less_taken_up_per_nm2": {"MoCl4(g)": -13, "SiCl4(g)": 10, "MoCl3(g)": 0.29}, "left_on_each_nm2": {"MoCl4*": 2.5}, "doubt": "For its gases to leave at 400 °C, the model's crowding has to weaken their binding: MoCl3's by at least 2.2 eV. On a real face they may stay, or react in another way.", "one_of_its_routes": "MoCl4(g) → MoCl4*", "steps": [{"step": "MoCl4(g) → MoCl4*", "values": "as above"}]}, "by_thermodynamics": {"about": "Each reactant's most favourable overall reaction by itself or with the film, whatever its rate, among the calculated solids and this network's gases, by rev-vdW-DF2's free energy at 300 °C.", "MoCl4": {"reaction": "8/7 MoSi2(s) + MoCl4(g) → 3/7 Mo5Si3(s) + SiCl4(g)", "electronic energy, and free energy at 200, 300 and 400 °C with each gas at 1 bar, in eV": {"rev-vdW-DF2": [-2.18, -2.01, -1.98, -1.94], "r²SCAN+rVV10": [-2.03, -1.86, -1.82, -1.79], "optB88-vdW": [-2.17, -2.0, -1.96, -1.93], "RPBE": [-1.78, -1.61, -1.58, -1.54]}, "agreement": "The functionals agree on the sign at 300 °C, where they differ by up to 0.40 eV, or 22% of its mean size."}, "SiHCl3": {"reaction": "SiHCl3(g) → 1/4 Si(s) + 3/4 SiCl4(g) + 1/2 H2(g)", "electronic energy, and free energy at 200, 300 and 400 °C with each gas at 1 bar, in eV": {"rev-vdW-DF2": [-0.01, -0.08, -0.09, -0.1], "r²SCAN+rVV10": [0.0, -0.07, -0.08, -0.09], "optB88-vdW": [0.0, -0.06, -0.07, -0.09], "RPBE": [0.08, 0.01, 0.0, -0.01]}, "agreement": "The functionals disagree on the sign at 300 °C, where they differ by up to 0.09 eV."}, "H2": "none"}, "decomposition_in_the_gas": {"method": "Single points in Gaussian bases in our DFT code, on PBE0-D3(BJ) structures, for the single steps that a search with the learned potential OrbMol-v2 found likeliest. Saddles have transition-state theory's rates, and bonds that break without one a ceiling, from rejoining at every collision. The rates are for 10 Pa of the vapour in 100 Pa of N2, and are forward ones alone, so less is lost where the products rejoin. Surfaces, chains and routes of several steps aren't counted, and can be far faster. Against 5 measured rates of silanes' and aluminium alkyls' eliminations at high pressure, the rates were off by a mean factor of 18.1 in ωB97M-V, 19.8 in PBE0-D3(BJ) and 86.0 in r²SCAN-D4. As free-energy barriers, in ωB97M-V, 8 differences between them of over 0.2 eV (0.68 on average) were 29% off, and 100% had the right sign. So ωB97M-V missed our pass mark (tenfold, with differences under 50% off and 85% right in sign). No transition metal's rate was checked, nor the slowing at low pressure. These rates aren't in the simulation.", "MoCl4": {"fastest_at_400_°C": "MoCl4 → MoCl3 + Cl", "log10 of a ceiling on the calculated channels' forward rate per second at 200, 300 and 400 °C": {"ωB97M-V": [-19.1, -13.3, -9.4], "PBE0-D3(BJ)": [-20.2, -14.2, -10.2], "r²SCAN-D4": [-22.6, -16.1, -11.7], "ωB97M(2)": [-20.0, -14.1, -10.0], "CCSD(T)": [-18.8, -13.1, -9.2]}}, "SiHCl3": {"fastest_at_400_°C": "SiHCl3 → SiCl2 + HCl", "log10 of the calculated channels' forward rate per second at 200, 300 and 400 °C": {"ωB97M-V": [-18.0, -12.5, -8.6], "PBE0-D3(BJ)": [-16.2, -11.0, -7.4], "r²SCAN-D4": [-15.6, -10.5, -7.0], "ωB97M(2)": [-18.8, -13.1, -9.2], "CCSD(T)": [-18.4, -12.8, -8.9]}}, "H2": {"fastest_at_400_°C": "H2 → 2 H", "log10 of a ceiling on the calculated channels' forward rate per second at 200, 300 and 400 °C": {"ωB97M-V": [-39.8, -31.6, -25.8], "PBE0-D3(BJ)": [-38.0, -30.1, -24.5], "r²SCAN-D4": [-39.4, -31.3, -25.6], "ωB97M(2)": [-39.8, -31.6, -25.8], "CCSD(T)": [-40.2, -31.9, -26.1]}}}}, "simulated_growth": {"about": "Simulated every 25 °C. Growth is the metal's atoms a nm² in the last cycle, and counts from 0.15. It's unlimited, as in chemical vapour deposition, if it's over 30 or if a dose of the precursor by itself still deposits over a quarter as much after 200 to 1,900 s of it, on the shared steps, which lack any traps or routes that this cycle's add. That deposit may then still be changing, by tenfold or more. What one reactant deposits otherwise is named at about that share, and etching is a net loss of the metal. Such rates assume an endless supply of gas. Self-limited growth needn't be saturated, since the cycle may clear the residues that stop a reactant by itself. A window is where growth is self-limited, the metal's share of the deposit is within 9 at.% of the film's, the precursor doesn't go on depositing with its residues, and no foreign solid is named. One is named only if it's favoured at the end of every dose (in unlimited growth, of the precursor's), among the elements and the incomplete set of compounds, nearly all binary, that were calculated. The face also has to hold over one atom a nm² of each of its foreign elements, even if only in whole ligands, so a solid may be favoured within a window too. Of several, the one that gains most for each of its atoms is named, though another may be more stable. All four functionals put every checked deposition from a halide, a carbonyl or RuO4 too far uphill, by about half of its enthalpy's mean size, so a lack of growth, or etching, may be false even where they agree.", "doubt": "MoCl3 leaves as fast as its vapour pressure in the model allows at 350 °C in rev-vdW-DF2; 350 to 425 °C in r²SCAN+rVV10. That rate is an upper bound, and the pressure can be several powers of ten off, so any etching, onset or end of growth there is unsure. In rev-vdW-DF2 at 250 to 400 °C a dose converts or removes nearly all of the main solid in the one layer within reach, so with a deeper reach it might go on.", "rev-vdW-DF2": {"outcomes": {"50 to 100 °C": "no growth of MoSi2", "250 to 650 °C": "self-limited growth; a dose converts or removes nearly all of the main solid within reach, so the amounts may depend on that assumed depth"}, "°C": [100, 150, 200, 250, 300, 350, 400], "Mo in a cycle": [0.0062, 0.56, 3.8, 13, 14, 19, 19], "Si in a cycle": [0.012, 1.1, 7.7, 26, 29, 37, 38], "Mo from the precursor alone": [0, 0.027, 0.0078, 0.02, 0, 0, 0], "at_100_°C_where_the_cycles_give_no_growth": {"left_on_each_nm2": {"Si*": 10, "MoCl4*": 3.1, "SiCl*": 1.5, "SiCl3*": 0.092}}}, "r²SCAN+rVV10": {"outcomes": {"50 to 200 °C": "no growth of MoSi2", "325 to 650 °C": "self-limited growth; a dose converts or removes nearly all of the main solid within reach, so the amounts may depend on that assumed depth"}, "°C": [100, 150, 200, 250, 300, 350, 400], "Mo in a cycle": [0, 0, 0.081, 1.5, 9.8, 15, 15], "Si in a cycle": [0, 0, 0.16, 3.0, 20, 30, 30], "Mo from the precursor alone": [0, 0, 0, 0, 0.0059, 0, 0], "at_200_°C_where_the_cycles_give_no_growth": {"left_on_each_nm2": {"Si*": 11, "MoCl4*": 1.8, "SiCl*": 1.3, "MoCl2*": 0.92}, "most_limiting_step": "MoCl2* → MoCl* + Cl*, in the dose and purge of MoCl4. Its barrier on the bare face is 1.15 eV. Made ten times faster both ways, it raises the growth a few cycles later from 0.081 to 0.34, the most of 13 tried that pile up no residue. Over the last 20 of 200 more cycles the mean growth is 0.34 with that haste, and 0.081 without."}}, "optB88-vdW": {"outcomes": {"50 to 100 °C": "no growth of MoSi2", "225 to 650 °C": "self-limited growth; a dose converts or removes nearly all of the main solid within reach, so the amounts may depend on that assumed depth"}, "°C": [100, 150, 200, 250, 300, 350, 400], "Mo in a cycle": [0.038, 0.71, 4.7, 14, 17, 19, 19], "Si in a cycle": [0.076, 1.4, 9.3, 27, 35, 37, 38], "Mo from the precursor alone": [0.0064, 0.015, 0.01, 0, 0, 0, 0], "at_100_°C_where_the_cycles_give_no_growth": {"left_on_each_nm2": {"Si*": 7.8, "MoCl4*": 3.0, "SiCl*": 2.6, "SiCl3*": 0.12}, "most_limiting_step": "MoCl2* → MoCl* + Cl*, in the dose and purge of H2. Its barrier on the bare face is 0.79 eV. Made ten times faster both ways, it raises the growth a few cycles later from 0.038 to 0.12, the most of 16 tried that pile up no residue. Over the last 20 of 200 more cycles the mean growth is 0.12 with that haste, and 0.038 without."}}, "RPBE": {"outcomes": {"50 to 125 °C": "no growth of MoSi2", "250 to 475 °C": "self-limited growth; a dose converts or removes nearly all of the main solid within reach, so the amounts may depend on that assumed depth", "500 to 650 °C": "etching; a dose converts or removes nearly all of the main solid within reach, so the amounts may depend on that assumed depth"}, "°C": [100, 150, 200, 250, 300, 350, 400], "Mo in a cycle": [0.0059, 0.18, 1.3, 4.8, 6.2, 6.8, 6.8], "Si in a cycle": [0.012, 0.35, 2.6, 9.5, 12, 13, 14], "Mo from the precursor alone": [0, 0, 0, 0, 0, -0.033, "etches all within reach"], "at_125_°C_where_the_cycles_give_no_growth": {"left_on_each_nm2": {"Si*": 7.8, "MoCl4*": 1.4, "MoCl2*": 0.99, "Cl*": 0.091}, "most_limiting_step": "MoCl* → Mo* + Cl*, in the dose and purge of MoCl4. Its barrier on the bare face is 1.07 eV. Made ten times faster both ways, it raises the growth a few cycles later from 0.038 to 0.3, the most of 20 tried that pile up no residue. Over the last 20 of 200 more cycles the mean growth is 0.3 with that haste, and 0.038 without. It makes a bare adatom, which real growth may not need."}}, "rev-vdW-DF2, if every adsorbate crowds every other": {"50 to 325 °C": "no growth of MoSi2", "425 to 650 °C": "self-limited growth; a dose converts or removes nearly all of the main solid within reach, so the amounts may depend on that assumed depth"}, "rev-vdW-DF2, if a metal atom can join or leave the film with one halogen, as at a kink": {"50 to 100 °C": "no growth of MoSi2", "250 to 650 °C": "self-limited growth; a dose converts or removes nearly all of the main solid within reach, so the amounts may depend on that assumed depth"}}, "one_simulated_cycle": {"about": "Cycle 3 of rev-vdW-DF2's simulation at 275 °C, on each nm². Only the largest amounts are given.", "doses": [{"dose": "MoCl4", "gases_given_off_less_taken_up": {"MoCl4(g)": -14, "SiCl4(g)": 14}, "left_after_its_purge": {"MoCl4*": 2.6, "SiCl4*": 0.068}, "change_in_solids": {"Mo3Si(s)": 6.2, "MoSi2(s)": -5.0, "Mo(s)": 0.44}}, {"dose": "SiHCl3", "gases_given_off_less_taken_up": {"SiHCl3(g)": -6100, "SiCl4(g)": 3100, "H2(g)": 3000, "SiCl2(g)": 2900, "SiH2Cl2(g)": 6.8, "MoCl4(g)": 0.019, "HCl(g)": 0.011}, "left_after_its_purge": {"Si*": 9.7, "MoCl4*": 2.4, "SiCl*": 0.87}, "change_in_solids": {"MoSi2(s)": 19, "Mo3Si(s)": -6.2, "Mo(s)": -0.44}}, {"dose": "H2", "gases_given_off_less_taken_up": {"HCl(g)": 1.3, "H2(g)": -0.64, "SiHCl3(g)": 0.0085}, "left_after_its_purge": {"Si*": 10, "MoCl4*": 2.2, "Cl*": 0.25, "SiCl*": 0.059}, "change_in_solids": {"MoSi2(s)": 0.18}}]}, "simulated_window_up_to_400_°C": {"rev-vdW-DF2": "125 to 400 °C", "r²SCAN+rVV10": "225 to 400 °C", "optB88-vdW": "125 to 400 °C", "RPBE": "150 to 400 °C", "agreement": "All have one, and share 225 to 400 °C.", "rev-vdW-DF2, if every adsorbate crowds every other": "350 to 400 °C", "rev-vdW-DF2, if a metal atom can join or leave the film with one halogen, as at a kink": "125 to 400 °C", "caveat": "Within rev-vdW-DF2's window, a long dose of the precursor by itself favours solid MoCl2. It might go on decomposing on that solid, which the model can't show, so a real window may end far lower."}}